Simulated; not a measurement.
{"formula": "BiMg2HfO6", "space_group": "R3", "property": "band gap", "method": {"name": "HSE06, without phonons or spin–orbit coupling, but for the values that name the coupling", "program": "dft", "known_error": "We have no test on such magnets, and in our tests on 44 magnetic insulators of 3d metals HSE06 missed the measured gap by 0.7 eV on average."}, "notes": ["The least direct gap is taken within one spin.", "HSE06's band edges were sought on its k-mesh, at points where the ground state's bands lie at or near their edges, and where its own levels pointed to a narrower gap. So a place that symmetry doesn't fix is usually taken from those bands, and is only rough.", "That is with the moments along c, and is only an estimate, since a magnet's band edges may be other states in the two methods.", "Coordinates of k are in the reciprocal axes of the conventional cell.", "The remaining notes are on the crystal's structure and ground state.", "r²SCAN can choose the wrong magnetic order, or give one to a crystal that really has none."], "caution": "The crystal's structure or ground state is in some doubt; see the notes after the results.", "values": {"band_gap_eV": 0.9, "gap_type": "between opposite spins", "valence_top_at": "near k = (0.13, 0.07, 1.47)", "conduction_bottom_at": "Γ", "least_direct_gap_eV": 2.48, "least_direct_gap_at": "near k = (0, 0, 0.17)", "band_gap_with_spin_orbit_eV": 0.9, "sizes_of_the_largest_moments_within_atomic_spheres_μB": {"O": 0.19, "Bi": 0.12}}, "structure": {"cell": {"a": 5.375, "c": 14.338}, "sites": [["Bi", "3a", 0, 0, 0], ["Mg", "3a", 0, 0, 0.2128], ["Mg", "3a", 0, 0, 0.7166], ["Hf", "3a", 0, 0, 0.5047], ["O", "9b", -0.0009, 0.6914, 0.1132], ["O", "9b", 0.0615, 0.365, 0.2766]], "relaxed_in": "r²SCAN", "starting_structure": "a calculated one from the Alexandria database"}, "ground_state": {"method": "r²SCAN", "program": "dft", "energy_above_hull_meV_per_atom": 77, "band_gap_eV": 0.22, "band_gap_with_spin_orbit_eV": 0.21, "magnetic_order": "ferromagnetic", "kind_of_order_is_decided_in_this_method": false}, "notes_on_the_results": {"notes": ["The valence top is in the majority spin, and the conduction bottom in the other.", "Spin–orbit coupling doesn't change the gap in r²SCAN on this structure, and so is taken not to change HSE06's.", "The remaining notes are on the crystal's structure and ground state.", "The magnetic order is undecided, since the lowest states are too close to rank with confidence.", "The gap depends on the order: in r²SCAN and on the same k-points, another state, with opposed spins and no net moment, has a gap that is 0.28 eV wider.", "By the formula's charges, its Bi has a partly filled s shell, so in the real crystal those ions may split into two valences, and have no moments. In our tests the lowest forms of BaBiO₃, SrBiO₃ and BiO₂ had two Bi sites and no moments."]}, "run_times": {"this_property": ["HSE06 single point with band energies, 3 runs (10 atoms, 4×4×4 k-mesh, spin-polarised): from 38 s (bands at 3 k-points) to 53 s (bands at 2 k-points) on 16 vCPUs, summing to 2.3 min."]}}